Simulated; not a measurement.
{"formula": "MgP2O6", "space_group": "C2/c", "property": "point defect", "of": {"defect": "Cu on Mg's site", "site": ["Mg", "4c", 0.25, 0.25, 0]}, "method": {"name": "HSE06 supercell at one k-point, with the atoms held where r²SCAN left them after a search in PBEsol, and corrected for its size", "program": "VASP 6.6.1, with our DFT code for the band gap and the permittivities, and pydefect 0.10.1 for the correction", "known_error": "Twelve levels of V to Ni in five semiconductors, none an oxide or halide, lay 0.2 eV too near the valence band on average and up to 0.75."}, "notes": ["Where Cu has a partly filled d or f shell, its levels are less sure, since its structures and spins come from semilocal functionals, and a hybrid too can misplace such a shell.", "Each charge's spin was chosen at a k-point that splits degenerate levels, and in PBEsol unless another came close there, so a higher one may be the true one. Only the nearest neighbours are listed, so longer bonds may be left out.", "The remaining notes are on the crystal's structure and ground state.", "The gap in r²SCAN is typically 20 to 30% too narrow, by our tests."], "caution": "Some of these results are doubtful; see the notes after them.", "values": {"host_band_gap_eV": 7.74, "stable_charges": [1, 0, -1], "transition_levels": [{"charges": "+1/0", "above_valence_band_eV": 0.6, "below_conduction_band_eV": 7.14}, {"charges": "0/-1", "above_valence_band_eV": 4.69, "below_conduction_band_eV": 3.05}]}, "structure": {"cell": {"a": 11.749, "b": 8.261, "c": 9.982, "beta": 119.04}, "sites": [["Mg", "4c", 0.25, 0.25, 0], ["Mg", "4e", 0, 0.5526, 0.25], ["P", "8f", 0.0088, 0.2383, 0.4768], ["P", "8f", 0.1972, 0.0096, 0.6967], ["O", "8f", 0.0289, 0.3809, 0.4033], ["O", "8f", 0.0493, 0.2588, 0.9185], ["O", "8f", 0.0759, 0.1072, 0.1517], ["O", "8f", 0.1444, 0.146, 0.5665], ["O", "8f", 0.2016, 0.4191, 0.8246], ["O", "8f", 0.2333, 0.0795, 0.8474]], "relaxed_in": "r²SCAN", "starting_structure": "a calculated one from the Materials Project"}, "ground_state": {"method": "r²SCAN", "program": "our DFT code", "energy_above_hull_meV_per_atom": 0, "magnetic_order": "none"}, "notes_on_the_results": {"notes": ["Charges from +1 to −3 were calculated, in a supercell of 108 atoms whose images lie 10.0 Å apart. There, at one mean-value k-point, away from Γ, VASP relaxed 18 defect structures with PBEsol, and then, with r²SCAN, the best at each charge that the defect held. A relaxation stops, often at its first step in the second functional, once it is predicted to gain under 4 meV more in the first or 8 meV in the second, and that gain is counted. One that runs out of steps may have up to 50 meV left. The size correction (after Kumagai and Oba) uses a static permittivity of 4.6 to 6.0 by axis. Of two sites it is on the one that is lowest at a charge of −1, by 0.19 eV in PBEsol. Its other charges were started only there, and on another site its levels may differ.", "VASP then ran HSE06 on three of the defect's structures and on the perfect cell, with the atoms held. Those are the states that were stable in r²SCAN or might become so, with any other spin that lay lowest in PBEsol but that neither of the two could hold, and the hybrid hasn't tested any other charge. The valence-band top is the perfect cell's highest level, moved by r²SCAN's step from its k-point to the true top, and the gap of 7.7 eV is HSE06's by our DFT code.", "As the Fermi level rises through the gap, the defect's charge goes from +1 to 0, then −1. (+1/0) lies 0.60 eV above the valence-band top and 7.14 eV below the conduction-band bottom. (0/−1) lies 4.69 eV above the valence-band top and 3.05 eV below the conduction-band bottom.", "Counting from the valence-band top, the study from r²SCAN's energies, in the same gap, has (+1/0) at 1.37 eV; (0/−1) at 4.63 eV.", "At a charge of −1, it has 6 O at 2.03 to 2.30 Å, where Mg had 6 O at 2.01 to 2.09 Å. At a charge of 0, with one unpaired electron and 84% of the atoms' spin on one Cu, it has 6 O at 1.95 to 2.15 Å, where Mg had 6 O at 2.01 to 2.09 Å. At a charge of +1, with two unpaired electrons and 57% of the atoms' spin on one Cu, it has 6 O at 1.98 to 2.04 Å, where Mg had 6 O at 2.01 to 2.09 Å.", "HSE06 often makes so wide a gap too narrow, by a few tenths of an eV or, in the widest, by over 2 eV, so levels may lie further from one edge or both than is given, and one just inside the true gap may be missed.", "Another form of this crystal is 2 meV per atom lower, so this one may be unstable to a distortion that this supercell can't hold."]}, "run_times": {"this_property": ["Our DFT code, r²SCAN single point (36 atoms, 30 k-points): 37 s on 4 vCPUs (AMD EPYC).", "Our DFT code, HSE06 single point with band energies (36 atoms, 16 k-points, bands at 1 k-point): 1.8 min on 16 vCPUs (AMD EPYC).", "Our DFT code, r²SCAN single point with band energies (36 atoms, 48 k-points, bands at 4 k-points): 10 s on 16 vCPUs (AMD EPYC).", "Our DFT code, r²SCAN DFPT Γ-point phonons, permittivity and Born charges with their ground state (36 atoms, 30 k-points, further k-points of its own for the field's response): 94 s on 16 vCPUs (AMD EPYC).", "pydefect, finite-size charge corrections, 19 runs: 2 to 3 s each on 4 vCPUs, summing to 50 s.", "Its runs, timed or not, include those on the perfect crystal, and the semilocal search for the defect's structures."]}}